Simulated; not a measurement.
{"formula": "MgFe(CO3)2", "space_group": "P-1", "property": "lattice thermal conductivity", "of": {"temperature_K": 300}, "method": {"name": "the phonons' Boltzmann equation with three-phonon, four-phonon and isotope scattering but none by spins, and wave-like tunnelling between branches, on forces from r²SCAN+U", "program": "The DFT code, phono3py 4.13 and FourPhonon 1.3, with our own scripts for the force constants", "known_error": "In our test of r²SCAN near 300 K on 44 crystals that are bonded in three dimensions, it lay typically 13% above single crystals' measured values and 50% above polycrystals', and one in ten was off by a factor of 2. None of those was a metal or a magnet, or held hydrogen."}, "notes": ["The crystal is taken as perfectly ordered, and any mixing of its elements on one kind of site, as in a solid solution, would usually lower the conductivity, and greatly if their masses differ widely.", "The conductivity is a mean over directions, for the perfect lattice as it is at 0 K, whether or not that survives to this temperature.", "The force constants were fitted to the forces in 70 randomly displaced supercells, with Born charges found by perturbation theory with PBEsol+U, on the crystal as relaxed in that, with a U of 3.5 eV on Fe.", "The forces are those of the antiferromagnetic state that was calculated, at 0 K. Heat that the spins carry is left out, and so is their scattering of phonons. That scattering would lower the lattice's part, above all where the spins are disordered. In our test at 300 K, MnF₂, MnO and MnTe, and NiO and Fe₂O₃ with a U, came out at 0.7 to 1.4 times their measured conductivities, but Cr₂O₃ at 3.4 times.", "The strongest bonds set the cubic forces' share, which says little of a loosely held atom.", "The carriers' medians are weighted by the heat that each mode carries, and that of the free path needn't be the product of the other two. These medians follow whichever modes still carry the heat, so more scattering can raise them.", "Branches are counted from the lowest at each wavevector.", "The phonons' mesh has 1,089 wavevectors, and a listed mode's share of the heat is that of all its equivalent wavevectors together. The modes nearest Γ also stand for the longer waves that the mesh misses, so their shares, and those of the lowest frequencies, depend on the mesh.", "Tunnelling between branches is in the conductivity, and is left out of the shares of the heat and of the medians.", "An element's sites are numbered in the order in which the structure lists them.", "The heat capacity and the diffusivity too are the vibrations' alone.", "Wavevectors q are in the reciprocal axes of the conventional cell.", "The remaining notes are on the crystal's structure and ground state.", "The crystal's structure is within 0.1 Å of space group R-3.", "In our tests on oxides, the gap in r²SCAN with a U missed measured ones by 0.5 eV on average, and was about as often too wide as too narrow.", "r²SCAN+U can choose the wrong magnetic order, or give one to a crystal that really has none.", "With a U, an order of the d orbitals can distort a crystal far more than it really does."], "caution": "Some of these results are doubtful; see the notes after them.", "structure": {"cell": {"a": 4.648, "b": 4.678, "c": 5.712, "alpha": 90.54, "beta": 113.68, "gamma": 119.73}, "sites": [["Mg", "1a", 0, 0, 0], ["Fe", "1g", 0, 0.5, 0.5], ["C", "2i", 0.496, 0.7484, 0.2454], ["O", "2i", 0.2249, 0.2449, 0.7552], ["O", "2i", 0.2246, 0.4709, 0.2464], ["O", "2i", 0.4863, 0.0179, 0.2447]], "relaxed_in": "r²SCAN+U (U = 2.5 eV on Fe)", "starting_structure": "a calculated one from the Materials Project"}, "values": {"conductivity_W_per_m_K": 9.6, "conductivity_by_axis_W_per_m_K": {"a": 10, "b": 9.8, "c": 9.3}, "principal_conductivities_W_per_m_K": [8.6, 9.8, 10], "isotopically_pure_conductivity_W_per_m_K": 9.7, "conductivity_in_100_nm_grains_W_per_m_K": 7.6, "conductivity_by_axis_within_one_100_nm_grain_W_per_m_K": {"a": 8.1, "b": 7.9, "c": 7.0}, "frequency_below_which_heat_is_carried_in_100_nm_grains_cm-1": {"50%": 132, "90%": 265}, "percent_of_heat_by_the_lowest_three_branches_in_100_nm_grains": 64, "lattice_thermal_diffusivity_mm2_per_s": 3.6, "isochoric_heat_capacity_MJ_per_m3_K": 2.66, "heat_carriers": {"median_free_path_nm": 16, "median_speed_km_per_s": 3.5, "median_lifetime_ps": 4.5, "percent_of_heat_capacity_that_carries_half_the_heat": 3.1}, "frequency_below_which_heat_is_carried_cm-1": {"50%": 118, "90%": 255}, "percent_of_heat_by_frequency_cm-1": {"0 to 50": 13, "50 to 100": 27, "100 to 150": 26, "150 to 200": 11, "200 to 250": 11, "250 to 300": 7, "over 300": 4}, "percent_of_heat_by_branch": {"1": 26, "2": 23, "3": 22, "4": 4, "5": 3, "6": 3, "7 to 30": 19}, "modes_that_carry_the_most_heat": [{"branch": 3, "at": "q = (0, 0, 1/9)", "equivalent_wavevectors": 2, "frequency_cm-1": 48, "speed_km_per_s": 6.5, "lifetime_ps": 44, "percent_of_heat": 2.7}, {"branch": 3, "at": "q = (1/11, 0, 0)", "equivalent_wavevectors": 2, "frequency_cm-1": 64, "speed_km_per_s": 7.7, "lifetime_ps": 14, "percent_of_heat": 1.2}, {"branch": 2, "at": "q = (1/11, 0, −1/9)", "equivalent_wavevectors": 2, "frequency_cm-1": 34, "speed_km_per_s": 4.2, "lifetime_ps": 43, "percent_of_heat": 1.2}, {"branch": 3, "at": "q = (−1/11, 1/11, 1/9)", "equivalent_wavevectors": 2, "frequency_cm-1": 68, "speed_km_per_s": 7.4, "lifetime_ps": 16, "percent_of_heat": 1.2}, {"branch": 3, "at": "q = (1/11, −1/11, 0)", "equivalent_wavevectors": 2, "frequency_cm-1": 65, "speed_km_per_s": 8.2, "lifetime_ps": 9.5, "percent_of_heat": 1.0}, {"branch": 2, "at": "q = (1/11, −1/11, 0)", "equivalent_wavevectors": 2, "frequency_cm-1": 31, "speed_km_per_s": 4.6, "lifetime_ps": 28, "percent_of_heat": 0.9}, {"branch": 3, "at": "q = (0, 1/11, −1/9)", "equivalent_wavevectors": 2, "frequency_cm-1": 65, "speed_km_per_s": 7.2, "lifetime_ps": 12, "percent_of_heat": 0.9}, {"branch": 3, "at": "q = (0, 1/11, 0)", "equivalent_wavevectors": 2, "frequency_cm-1": 64, "speed_km_per_s": 8.1, "lifetime_ps": 8.7, "percent_of_heat": 0.8}], "heat_capacity_weighted_anharmonic_linewidth_percent_of_frequency": 1.3, "cubic_forces_at_classical_thermal_displacements_percent_of_harmonic": 13, "four_phonon_percent_of_heat_carrying_phonons_scattering": 8, "tunnelling_percent_of_conductivity": 3}, "ground_state": {"method": "r²SCAN+U", "program": "dft", "energy_above_hull_meV_per_atom": 0, "magnetic_order": "antiferromagnetic", "kind_of_order_is_decided_in_this_method": false}, "notes_on_the_results": {"notes": ["Those differ slightly, which adds to the error of any difference between the runs, and can by itself fail a check.", "The direction of the lowest principal value lies 12° from the normal to a and b.", "The conductivity would be 10% higher without four-phonon scattering, and 2% higher in the relaxation-time approximation.", "Our own correction for the longest sound waves, which phono3py's mesh samples poorly, gives 9% of the conductivity.", "The grains' walls are taken to scatter every phonon. The conductivity in grains includes 0.31 W/(m K) of tunnelling, which was calculated again with the walls' scattering added to the modes' widths. The values by axis within one grain include tunnelling.", "Tunnelling isn't calculated again for the mean values without four-phonon scattering and with one isotope of each element, but is held at 0.30 W/(m K).", "By the fitted force constants, the lowest optical mode at Γ is 193 cm⁻¹, with 54% of its kinetic energy on O (40% on O3 and 12% on O2) and 39% on Fe; and the lowest mode of the waves that double the cell, at q = (0, 0, 1/2), is 104 cm⁻¹, moving the atoms mostly along b, with 65% of its kinetic energy on O (22% on O2 and 22% on O3), 19% on Mg and 15% on C. A mode can be low because its atoms are heavy, so these shares needn't show which atom is held most loosely.", "A separate calculation of its harmonic spectrum, by frozen waves, found no imaginary mode at its own wavevectors.", "The remaining notes are on the crystal's structure and ground state.", "The crystal's relaxation began in space group R-3 with 10 atoms in the primitive cell, and didn't keep that symmetry.", "The magnetic order is undecided, since the lowest states are too close to rank with confidence.", "The gap depends on the order: in r²SCAN+U and on the same k-points, another state, with a net moment of 4.0 μB per formula unit, has a gap that is 0.20 eV narrower."]}, "run_times": {"this_property": ["Drawing of randomly displaced supercells: 2 s on 4 vCPUs (AMD EPYC).", "r²SCAN+U single point, 64 runs (spin-polarised): from 32 s (60 atoms, 6 k-points) to 4.8 min (100 atoms, 2×2×2 k-mesh) on 16 vCPUs (AMD EPYC), summing to 2.0 h.", "r²SCAN+U single point, 8 runs (spin-polarised): from 14 min (80 atoms, 6 k-points) to 34 min (100 atoms, 6 k-points) on 16 vCPUs (AMD EPYC), summing to 3.3 h.", "r²SCAN+U single point, 2 runs (100 atoms, 2×2×2 k-mesh, spin-polarised): 17 to 24 min each on 32 vCPUs (AMD EPYC).", "r²SCAN+U single point, with its SCF unconverged, 2 runs (100 atoms, 2×2×2 k-mesh, spin-polarised): 10 to 11 min each on 16 vCPUs (AMD EPYC).", "PBEsol+U single point, 4 runs (20 atoms, spin-polarised): from 9 s (30 k-points, light settings) to 23 s (60 k-points) on 4 vCPUs (AMD EPYC), summing to 61 s.", "PBEsol+U single point (20 atoms, 216 k-points, spin-polarised): 20 s on 16 vCPUs (AMD EPYC).", "PBEsol+U search for the lowest filling of the orbitals, 2 runs (20 atoms, 18 k-points, spin-polarised, light settings): 7 to 35 s each on 4 vCPUs (AMD EPYC).", "PBEsol+U relaxation (20 atoms, 60 k-points, spin-polarised, 6 steps): 15 s on 16 vCPUs (AMD EPYC).", "PBEsol+U single point with band energies, 3 runs (20 atoms, 216 k-points, spin-polarised): from 18 s (bands at 39 k-points) to 27 s (bands at 197 k-points) on 16 vCPUs (AMD EPYC), summing to 63 s.", "PBEsol+U DFPT permittivity and Born charges with their ground state (20 atoms, 60 k-points, further k-points of its own for the field's response, spin-polarised): 65 s on 16 vCPUs (AMD EPYC).", "phono3py and FourPhonon, phonon Boltzmann transport with three-phonon scattering and randomly sampled four-phonon processes, after a fit of force constants to given forces (10 atoms, 1,089 three-phonon q-points): 18 min on 16 vCPUs (AMD EPYC).", "Together these used 118 vCPU-hours."]}}